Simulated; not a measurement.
{"formula": "Ca2FeO3Cl", "space_group": "P4/nmm", "property": "magnetic ordering temperature, exchange couplings and magnons", "method": {"name": "r²SCAN linear response, with a classical Monte Carlo", "program": "The DFT code and UppASD 6.0.2", "known_error": "On insulators it came within a fifth of the measured ordering temperature for 10 of 16 in our first test, but within a quarter for only 3 of 11 in a second, where it gave 0.5 to 5 times the measured one."}, "notes": ["The spins are turned slightly, with all the electrons free to relax, and the energy is mapped on E = −Σ J e·e over pairs of unit vectors, so a positive J favours parallel spins.", "The response is on a k-mesh of 64 points, with 292 empty bands and a smearing of 0.05 eV.", "The response leaves out the U with which the crystal was relaxed.", "The Curie–Weiss temperature is much rougher than an ordering temperature, and can have the wrong sign where couplings compete.", "A coupling's neighbours are the number of such pairs that an atom of its first site has, on average.", "With the same couplings, quantum spins S would have mean-field and Curie–Weiss temperatures (S + 1)/S times as large as these classical ones.", "For Cr, Mn, Fe and Ni, r²SCAN's couplings are about 1.1 to 1.7 times too strong (judging by Alaei et al., arXiv:2504.15764). Classical spins order too low, which partly hides that in the temperature.", "An element's sites are numbered as they come in the structure.", "The remaining notes are on the crystal's structure and ground state.", "In our tests on oxides, the gap in r²SCAN with a U missed measured ones by 0.5 eV on average, and was about as often too wide as too narrow.", "r²SCAN+U can choose the wrong magnetic order, or give one to a crystal that really has none."], "caution": "Some of these results are doubtful; see the notes after them.", "values": {"neel_temperature_K": 410, "mean_field_temperature_K": 917, "curie_weiss_temperature_K": -847, "model_keeps_the_order": true, "magnon_bandwidth_meV": 104, "fastest_magnon_speed_km_per_s": 42, "mean_spins_with_what_they_induce_μB": {"Fe": 4.68}, "chief_couplings": [{"pair": "Fe–Fe", "distance_Å": 3.83, "neighbours": 4, "spins": "opposed", "J_meV": -56.7}, {"pair": "Fe–Fe", "distance_Å": 5.42, "neighbours": 4, "spins": "parallel", "J_meV": 1.3}, {"pair": "Fe–Fe", "distance_Å": 6.27, "neighbours": 4, "spins": "half opposed", "J_meV": -0.34}, {"pair": "Fe–Fe", "distance_Å": 7.66, "neighbours": 4, "spins": "parallel", "J_meV": 1.1}]}, "structure": {"origin_choice": 2, "cell": {"a": 3.831, "c": 13.763}, "sites": [["Ca", "2c", 0.25, 0.25, 0.0934], ["Ca", "2c", 0.25, 0.25, 0.3376], ["Fe", "2c", 0.25, 0.25, 0.7945], ["O", "2c", 0.25, 0.25, 0.932], ["O", "4f", 0.75, 0.25, 0.2302], ["Cl", "2c", 0.25, 0.25, 0.5791]], "relaxed_in": "r²SCAN+U (U = 2.5 eV on Fe)", "starting_structure": "a measured one from the Crystallography Open Database"}, "measured": ["The measured magnetic order is antiferromagnetic, with k = (1/2, 1/2, 0), at 4 K, by neutron powder diffraction, on a polycrystal (May et al., Physical Review Materials, 2025).", "The measured Néel temperature is about 360 K, by Mössbauer spectroscopy, on a powder (May et al., Physical Review Materials, 2025).", "A real order can be non-collinear, or repeat over a longer distance than any of the few arrangements that are calculated."], "ground_state": {"method": "r²SCAN+U", "program": "dft", "energy_above_hull_meV_per_atom": 6, "magnetic_order": "antiferromagnetic"}, "notes_on_the_results": {"notes": ["In this calculation it is an insulator. The moment on O1 (0.19 μB) counts as induced, and not as a spin.", "All of one atom's couplings add up to: Fe +237 meV. In such a sum each counts as positive where it favours this order. The model fades them out between 7 and 14 Å, and each sum is of the faded ones, though the chief couplings are given whole. In the model, parallel spins lie 228 meV per spin above this order, with the structure held.", "In the model this order is stable against every small turn, so no spiral, canting or other order lies lower.", "In one direction its order has next to no stiffness, since its layers or chains are hardly coupled or since couplings cancel, and a lone layer or chain of such spins never quite orders. So the Monte Carlo's figure is only an estimate: the temperature at which the order spreads across the finite sample that was simulated, or across one of its layers. Whether and where the real crystal orders would depend on its anisotropy and on quantum fluctuations, which are left out.", "The magnons are from linear spin-wave theory without anisotropy. The long waves' speed in the slowest direction couldn't be settled."]}, "run_times": {"this_property": ["r²SCAN single point (28 atoms, 36 k-points, spin-polarised, light settings): 34 s on 4 vCPUs (AMD EPYC).", "r²SCAN single point with exchange couplings (28 atoms, 64 k-points, spin-polarised): 5.6 min on 16 vCPUs (AMD EPYC).", "UppASD, classical Heisenberg Monte Carlo temperature scan with the model's ground state and spin waves (4 spins and 220 couplings per cell, supercells of some thousands of spins): 30 s on 16 vCPUs (AMD EPYC).", "Together these used 1.7 vCPU-hours."]}}